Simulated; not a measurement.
{"formula": "AgZn2Ga4", "space_group": "P1", "property": "electric field gradients and quadrupole couplings", "method": {"name": "r²SCAN", "program": "dft", "known_error": "In our tests on 74 crystals, 83 quadrupole couplings of various elements lay typically 10% from the measured ones, and within 25% four times in five, though small ones can be far off."}, "notes": ["The gradients are for atoms at rest. Vzz is the tensor's principal value of largest size. A coupling is the size of eQVzz/h, for the isotope's tabulated quadrupole moment Q (Stone, IAEA, INDC(NDS)-0833, 2021). A site's number counts its element's sites in the structure's order."], "caution": "Some of these results are doubtful; see the notes after them.", "values": {"sites": {"Ag1": {"Vzz_1e21_V_per_m2": -3.38, "asymmetry": 0.98}, "Ag2": {"Vzz_1e21_V_per_m2": 3.02, "asymmetry": 0.71}, "Zn1": {"Vzz_1e21_V_per_m2": 5.0, "asymmetry": 0.56, "isotope": "67Zn", "quadrupole_coupling_size_MHz": 14.7, "highest_NQR_line_MHz": 4.2}, "Zn2": {"Vzz_1e21_V_per_m2": 4.43, "asymmetry": 0.83, "isotope": "67Zn", "quadrupole_coupling_size_MHz": 13.1, "highest_NQR_line_MHz": 3.55}, "Zn3": {"Vzz_1e21_V_per_m2": 1.31, "asymmetry": 0.36, "isotope": "67Zn", "quadrupole_coupling_size_MHz": 3.87, "highest_NQR_line_MHz": 1.13}, "Zn4": {"Vzz_1e21_V_per_m2": -3.59, "asymmetry": 0.97, "isotope": "67Zn", "quadrupole_coupling_size_MHz": 10.6, "highest_NQR_line_MHz": 2.82}, "Ga1": {"Vzz_1e21_V_per_m2": -3.21, "asymmetry": 0.86, "Vzz_axis": "at 27° to its shortest bond (to Zn)", "isotope": "69Ga", "quadrupole_coupling_size_MHz": 13.3, "highest_NQR_line_MHz": 7.4}, "Ga2": {"Vzz_1e21_V_per_m2": -2.0, "asymmetry": 0.28, "Vzz_axis": "at 71° to its shortest bond (to Zn)", "isotope": "69Ga", "quadrupole_coupling_size_MHz": 8.29, "highest_NQR_line_MHz": 4.2}, "Ga3": {"Vzz_1e21_V_per_m2": -5.23, "asymmetry": 0.35, "Vzz_axis": "at 31° to its shortest bond (to Zn)", "isotope": "69Ga", "quadrupole_coupling_size_MHz": 21.6, "highest_NQR_line_MHz": 11.0}, "Ga4": {"Vzz_1e21_V_per_m2": -2.21, "asymmetry": 0.57, "Vzz_axis": "at 77° to its shortest bond (to Zn)", "isotope": "69Ga", "quadrupole_coupling_size_MHz": 9.14, "highest_NQR_line_MHz": 4.81}, "Ga5": {"Vzz_1e21_V_per_m2": -3.74, "asymmetry": 0.88, "Vzz_axis": "at 41° to its shortest bond (to Zn)", "isotope": "69Ga", "quadrupole_coupling_size_MHz": 15.5, "highest_NQR_line_MHz": 8.66}, "Ga6": {"Vzz_1e21_V_per_m2": 4.39, "asymmetry": 0.98, "isotope": "69Ga", "quadrupole_coupling_size_MHz": 18.2, "highest_NQR_line_MHz": 10.4}, "Ga7": {"Vzz_1e21_V_per_m2": 1.19, "asymmetry": 0.45, "Vzz_axis": "at 85° to its shortest bond (to Zn)", "isotope": "69Ga", "quadrupole_coupling_size_MHz": 4.94, "highest_NQR_line_MHz": 2.55}, "Ga8": {"Vzz_1e21_V_per_m2": 2.83, "asymmetry": 0.53, "Vzz_axis": "at 75° to its shortest bond (to Zn)", "isotope": "69Ga", "quadrupole_coupling_size_MHz": 11.7, "highest_NQR_line_MHz": 6.13}}}, "structure": {"cell": {"a": 5.895, "b": 6.551, "c": 6.971, "alpha": 77.89, "beta": 68.92, "gamma": 89.08}, "sites": [["Ag", "1a", 0, 0, 0], ["Ag", "1a", 0.344, 0.5092, 0.401], ["Zn", "1a", 0.1912, 0.804, 0.6678], ["Zn", "1a", 0.6734, 0.2362, 0.8549], ["Zn", "1a", 0.7126, 0.2819, 0.2036], ["Zn", "1a", 0.7421, 0.8971, 0.7523], ["Ga", "1a", -0.0095, 0.5946, 0.1893], ["Ga", "1a", 0.0546, 0.1484, 0.3888], ["Ga", "1a", 0.1594, 0.403, 0.8477], ["Ga", "1a", 0.3848, 0.9106, 0.1366], ["Ga", "1a", 0.4375, 0.1475, 0.6198], ["Ga", "1a", 0.4851, 0.5559, 0.9806], ["Ga", "1a", 0.6456, 0.8552, 0.3928], ["Ga", "1a", 0.8656, 0.5749, 0.6007]], "relaxed_in": "r²SCAN", "starting_structure": "a calculated one from the Alexandria database"}, "ground_state": {"method": "r²SCAN", "program": "dft", "energy_above_hull_meV_per_atom": 104, "magnetic_order": "none"}, "notes_on_the_results": {"notes": ["At Ga2, a coarser mesh of k-points changes the gradient by 6%.", "At Ga4, a coarser mesh of k-points changes the gradient by 5%.", "At Ga7, a coarser mesh of k-points changes the gradient by 11%.", "At Ga8, a coarser mesh of k-points changes the gradient by 6%.", "By Löwdin's projections, Ga3's p orbital along the axis of Vzz holds 0.88 electrons, and the two across it 0.73 each on average; Ga5's p orbital along the axis of Vzz holds 0.87 electrons, and the two across it 0.83 each on average; Ga6's p orbital along the axis of Vzz holds 0.73 electrons, and the two across it 0.84 each on average. These counts move charge from anions to cations, so they compare only between sites with like neighbours, and to about 0.03 electron. In our tests an imbalance of under 0.2 electron followed the gradient poorly.", "At Ag1, Ag2, Zn1, Zn2, Zn3 and Zn4, a coarser mesh of k-points may change the gradient by up to a quarter, or by 0.04 × 10²¹ V/m² where it is small.", "Where the asymmetry is near 1, Vzz's sign and axis say little."]}, "run_times": {"this_property": ["r²SCAN single point with electric field gradients, 2 runs (14 atoms): 81 s (392 k-points) and 1.8 min (864 k-points) on 16 vCPUs.", "r²SCAN single point (14 atoms, 392 k-points): 57 s on 16 vCPUs (AMD EPYC).", "Together these used 65 vCPU-minutes."]}}